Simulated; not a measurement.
{"property": "hyperfine couplings of a paramagnetic defect, as ESR and ENDOR would see them", "host": "cubic BN", "formula": "BN", "defect": "Si on a site of B next to a vacancy of N", "symbol": "Si_B–v_N", "charge": 1, "spin_S": "1/2", "method": "Every coupling is calculated by DFT, and not measured, in the plane-wave PAW program VASP 6.6.1 (a patched build), with the tensors as in Szász, Hornos, Marsman and Gali (Phys. Rev. B 88, 075202). Each is under its method's name: the screened hybrid HSE06; DD-PBE0, an unscreened hybrid with a share of 1/ε∞ = 0.224 of exact exchange (with ε∞ from r²SCAN in our DFT code); the meta-GGA r²SCAN; or the GGA PBEsol. With less exact exchange a trapped carrier tends to spread further. The cell has 216 sites, on r²SCAN's lattice from our DFT code, with the Γ point alone, a cutoff of 400 eV and the PAW files B, N and Si_GW. The starting structure and the spin came from an earlier search over sites, shapes and spins, in r²SCAN and HSE06 in our DFT code. HSE06 relaxed it at that spin, aiming at forces under 0.05 eV/Å. Each method was then made self-consistent at that one structure and spin, from HSE06's orbitals. The contact term includes VASP's perturbative term for the core's polarisation at B and N, which VASP finds with a GGA's potential in every method. It leaves out the frozen core's polarisation at Si. The calculation is scalar-relativistic, with no spin–orbit coupling, and so has no g shift and no orbital term. It has no vibrations either. Nuclear spins, moments and abundances are from EasySpin's table, after Stone (IAEA INDC(NDS)-0658 and 0650).", "lab_check": "For nuclei other than transition-metal guests' own, the method passed its check against 73 measured couplings of 45 centres: HSE06's median error in a coupling's size was 7%, with 65 within 30%. DD-PBE0's was 7%, r²SCAN's 10% and PBEsol's 19%. HSE06's median error in 16 measured quadrupole couplings' sizes was 8%, and 58 of 71 centres had the point group of their source's model. Signs weren't checked, and many of the measured values were read from abstracts or from others' tables. Another 8 measured centres have no finished calculation.", "known_error": "In tests in HSE06 on a few centres, the largest coupling of the atom with the most spin changed by up to 7% in a cell twice as large (5 centres, in SiC, AlN, Si₃N₄ and HfO₂), by up to 3% with a higher cutoff and finer grids (9 centres), and by under 1% when relaxed further (10). In the first two of those tests, weaker couplings changed by up to 11% and 6%. All of those were at the Γ point. For five more centres in smaller cells of InGaZnO₄, In₂O₃ and ZnO, three of them at a mean-value point, the higher cutoff and finer grids changed none by over 4%. In narrower gaps the spin reaches further, and the errors are larger: for Se⁺ in Si, in PBEsol, 512 sites on a mesh changed the nearest Si's coupling by about 20%, and a weaker one by over a factor of two. Each PAW file was tested on a few small radicals or free ions, against all-electron X2C in PySCF in the same functional, with the coupling's operator by our own code. Each isotope below has VASP's error in a for the worst test with s-like spin, and for the worst with pure p or d spin, whose a comes from polarisation alone, where there was such a test. Those errors are percentages of the all-electron HSE06 value, and a positive one lies on the side away from zero. With p or d spin, much of r²SCAN's and PBEsol's difference from HSE06 in a is this error in the core's treatment, so b and the atoms' spins compare the functionals more fairly. The field gradients weren't tested in that way. Quadrupole couplings of B, Zn, Ga, Ge and In may be somewhat off. Searching 61 defects again, with three times the random moves, found a lower state at 7 of their 183 stable charges (4%).", "definitions": "Couplings are for H = S·A·I, with the state's whole spin S, and include the sign of the isotope's magnetic moment. The isotropic part a is the contact term. The axial part b is half of the dipolar principal value of largest size, so an axial tensor has a + 2b along its axis and a − b across it. At g = 2, 28.0 MHz splits a line by 1 mT. Vzz is the electric field gradient's principal value of largest size, and η is |Vxx − Vyy|/|Vzz|. In the methods other than HSE06, b and Vzz are from the principal values whose axes lie nearest to HSE06's. An atom's spin is the net spin, in electrons, of all the space that is nearer to it than to any other atom, so a vacancy's is shared among its neighbours. The parts by angular momentum are those within its PAW sphere, which misses much of a diffuse orbital and can take in some of a neighbour's. Places are in Å from the defect's middle. They and the axes are in the Cartesian frame of the primitive cell below. A small v is a vacancy.", "structure_in_HSE06": {"in_words": "One Si lies 0.41 Å from a 4-fold site of B, with 3 N at 1.76 to 1.81 Å and 2 B at 2.27 to 2.28 Å. A 4-fold site of N is empty, 1.15 Å from the Si.", "atoms_as_element_x_y_z_spin": ["Si -0.34 0.35 0.31 0.16", "B -0.67 -1.31 -1.22 0.29", "B 1.30 0.68 -1.22 0.29", "N -1.49 1.48 -0.40 0.00", "B 1.38 -1.38 0.72 -0.02", "N 0.41 1.47 1.50 0.02", "N -1.47 -0.41 1.50 0.02"]}, "spin_on_all_atoms_by_element": {"HSE06": {"B": 0.64, "N": 0.2, "Si": 0.16}, "DD-PBE0": {"B": 0.64, "N": 0.2, "Si": 0.16}, "r²SCAN": {"B": 0.65, "N": 0.19, "Si": 0.16}, "PBEsol": {"B": 0.62, "N": 0.21, "Si": 0.17}}, "isotopes": {"²⁹Si": {"I": "1/2", "γ/2π_MHz/T": -8.465, "natural_abundance_percent": 4.6832, "tests_on_radicals": {"with s-like spin": {"all_electron_a_in_HSE06_MHz": -416, "VASP's_error_percent": {"HSE06": 1, "r²SCAN": -5, "PBEsol": 2}}, "with pure p spin": {"all_electron_a_in_HSE06_MHz": -145, "VASP's_error_percent": {"HSE06": 3, "r²SCAN": -15, "PBEsol": 8}}, "VASP's_error_in_b_in_HSE06_percent": -1}}, "¹¹B": {"I": "3/2", "γ/2π_MHz/T": 13.663, "Q_barn": 0.04059, "natural_abundance_percent": 80.1, "tests_on_radicals": {"with s-like spin": {"all_electron_a_in_HSE06_MHz": 375, "VASP's_error_percent": {"HSE06": 1, "r²SCAN": 2, "PBEsol": 4}}, "with pure p spin": {"all_electron_a_in_HSE06_MHz": -22.0, "VASP's_error_percent": {"HSE06": 99, "r²SCAN": -81, "PBEsol": 5}}, "VASP's_error_in_b_in_HSE06_percent": 2}}, "¹⁴N": {"I": "1", "γ/2π_MHz/T": 3.078, "Q_barn": 0.02044, "natural_abundance_percent": 99.632, "tests_on_radicals": {"with s-like spin": {"all_electron_a_in_HSE06_MHz": 127, "VASP's_error_percent": {"HSE06": 2, "r²SCAN": 13, "PBEsol": 5}}, "with pure p spin": {"all_electron_a_in_HSE06_MHz": 26.2, "VASP's_error_percent": {"HSE06": 6, "r²SCAN": 67, "PBEsol": 22}}, "VASP's_error_in_b_in_HSE06_percent": 3}}}, "about_the_shells": "No symmetry was imposed on the runs. The approximate point group has those of the crystal's operations that keep the nearby atoms within 0.07 Å (0.2 Å in a flexible network, if its bonds match), and the main spins and their couplings within 15%, in HSE06 or on a mesh if one was run. Spins and tensors are averaged over it, since the supercell and its k-point often have less symmetry than the defect. Where they split like nuclei by more than that, the group found is too low. A shell is the nuclei of one element that lie about as far from the defect's middle and whose principal values match within about 5% of the largest, by symmetry or by chance. Its values are their mean, and its place, neighbours and axis are those of one of them. Only the defect's own atoms, those with the most spin and the most strongly coupled are given, and none that lies nearly as close to the defect's image in the next cell. The values are for one frozen structure, whose spin can be gathered on fewer atoms than ESR finds. A real centre that hops or tunnels between like distortions shows their average, and one on another of the host's sites may differ.", "approximate_point_group": "Cs", "shells": [{"nucleus": "²⁹Si", "count": 1, "role": "the defect's own", "place_Å": "-0.34 0.35 0.31", "from_the_nearest_atom_with_the_most_spin_Å": 2.27, "neighbours": "3 N at 1.76 to 1.81 Å", "spin_on_each_atom": {"HSE06": 0.164, "DD-PBE0": 0.164, "r²SCAN": 0.158, "PBEsol": 0.169}, "spin_in_its_sphere_in_HSE06": {"s": -0.006, "p": 0.05, "d": 0.046}, "isotropic_a_MHz": {"HSE06": 72.0, "DD-PBE0": 68.6, "r²SCAN": 60.8}, "axial_b_MHz": {"HSE06": -21.5, "DD-PBE0": -21.5, "r²SCAN": -21.8, "PBEsol": -20.3}, "principal_values_in_HSE06_MHz": [101, 86.0, 28.9], "axis_of_b_in_HSE06": "0.71 0.71 0.00"}, {"nucleus": "¹¹B", "count": 2, "role": "the one with the most spin in HSE06", "place_Å": "-0.67 -1.31 -1.22", "neighbours": "3 N at 1.52 to 1.55 Å", "spin_on_each_atom": {"HSE06": 0.286, "DD-PBE0": 0.285, "r²SCAN": 0.293, "PBEsol": 0.261}, "spin_in_its_sphere_in_HSE06": {"s": 0.029, "p": 0.151}, "isotropic_a_MHz": {"HSE06": 119, "DD-PBE0": 119, "r²SCAN": 145, "PBEsol": 105}, "core's_part_of_a_in_HSE06_MHz": -25.5, "axial_b_MHz": {"HSE06": 20.8, "DD-PBE0": 20.8, "r²SCAN": 21.9, "PBEsol": 19.0}, "principal_values_in_HSE06_MHz": [161, 99.7, 97.6], "axis_of_b_in_HSE06": "0.47 0.61 0.64", "quadrupole_coupling_eQVzz/h_MHz": {"HSE06": 0.83, "DD-PBE0": 0.82, "r²SCAN": 0.77, "PBEsol": 0.73}, "η_in_HSE06": 0.37}, {"nucleus": "¹¹B", "count": 2, "place_Å": "-2.39 -3.08 -1.22", "from_the_nearest_atom_with_the_most_spin_Å": 2.47, "neighbours": "4 N at 1.55 to 1.56 Å", "spin_on_each_atom": {"HSE06": 0.014, "DD-PBE0": 0.014, "r²SCAN": 0.014, "PBEsol": 0.014}, "spin_in_its_sphere_in_HSE06": {"s": 0.002, "p": 0.009}, "isotropic_a_MHz": {"HSE06": 11.4, "DD-PBE0": 11.4, "r²SCAN": 12.9, "PBEsol": 10.8}, "core's_part_of_a_in_HSE06_MHz": -1.39, "axial_b_MHz": {"HSE06": 1.76, "DD-PBE0": 1.77, "r²SCAN": 1.86, "PBEsol": 1.76}, "principal_values_in_HSE06_MHz": [15.0, 9.81, 9.52], "axis_of_b_in_HSE06": "0.57 0.54 0.62", "quadrupole_coupling_eQVzz/h_MHz": {"HSE06": -0.15, "DD-PBE0": -0.15, "r²SCAN": -0.16, "PBEsol": -0.15}}, {"nucleus": "¹⁴N", "count": 2, "place_Å": "2.19 1.50 -0.31", "from_the_nearest_atom_with_the_most_spin_Å": 1.52, "neighbours": "4 B at 1.52 to 1.56 Å", "spin_on_each_atom": {"HSE06": 0.038, "DD-PBE0": 0.038, "r²SCAN": 0.038, "PBEsol": 0.038}, "spin_in_its_sphere_in_HSE06": {"s": 0.003, "p": 0.021}, "isotropic_a_MHz": {"HSE06": 9.98, "DD-PBE0": 9.86, "r²SCAN": 11.8, "PBEsol": 8.53}, "core's_part_of_a_in_HSE06_MHz": -1.66, "axial_b_MHz": {"HSE06": 2.25, "DD-PBE0": 2.25, "r²SCAN": 2.37, "PBEsol": 2.22}, "principal_values_in_HSE06_MHz": [14.5, 7.76, 7.71], "axis_of_b_in_HSE06": "0.78 0.62 -0.02", "quadrupole_coupling_eQVzz/h_MHz": {"HSE06": 0.17, "DD-PBE0": 0.17, "r²SCAN": 0.18, "PBEsol": 0.17}, "η_in_HSE06": 0.38}, {"nucleus": "¹⁴N", "count": 2, "place_Å": "-1.47 -0.41 1.50", "from_the_nearest_atom_with_the_most_spin_Å": 2.97, "neighbours": "3 B at 1.55 to 1.58 Å and 1 Si at 1.81 Å", "spin_on_each_atom": {"HSE06": 0.024, "DD-PBE0": 0.024, "r²SCAN": 0.023, "PBEsol": 0.026}, "spin_in_its_sphere_in_HSE06": {"s": 0.003, "p": 0.015}, "isotropic_a_MHz": {"HSE06": 9.89, "DD-PBE0": 9.89, "r²SCAN": 10.3, "PBEsol": 10.1}, "core's_part_of_a_in_HSE06_MHz": -1.08, "axial_b_MHz": {"HSE06": 1.4, "DD-PBE0": 1.41, "r²SCAN": 1.4, "PBEsol": 1.46}, "principal_values_in_HSE06_MHz": [12.7, 8.57, 8.39], "axis_of_b_in_HSE06": "-0.50 -0.41 0.77", "quadrupole_coupling_eQVzz/h_MHz": {"HSE06": -0.83, "DD-PBE0": -0.83, "r²SCAN": -0.84, "PBEsol": -0.8}, "η_in_HSE06": 0.34}, {"nucleus": "¹¹B", "count": 2, "place_Å": "-2.38 -1.26 -3.03", "from_the_nearest_atom_with_the_most_spin_Å": 2.49, "neighbours": "4 N at 1.56 to 1.57 Å", "spin_on_each_atom": {"HSE06": 0.01, "DD-PBE0": 0.01, "r²SCAN": 0.011, "PBEsol": 0.011}, "spin_in_its_sphere_in_HSE06": {"s": 0.002, "p": 0.006}, "isotropic_a_MHz": {"HSE06": 8.32, "DD-PBE0": 8.33, "r²SCAN": 9.44, "PBEsol": 7.84}, "core's_part_of_a_in_HSE06_MHz": -1.04, "axial_b_MHz": {"HSE06": 1.34, "DD-PBE0": 1.35, "r²SCAN": 1.41, "PBEsol": 1.33}, "principal_values_in_HSE06_MHz": [11.0, 7.14, 6.81], "axis_of_b_in_HSE06": "0.59 0.59 0.55", "quadrupole_coupling_eQVzz/h_MHz": {"HSE06": 0.24, "DD-PBE0": 0.24, "r²SCAN": 0.24, "PBEsol": 0.23}, "η_in_HSE06": 0.35}, {"nucleus": "¹⁴N", "count": 2, "place_Å": "-1.48 -0.35 -2.12", "from_the_nearest_atom_with_the_most_spin_Å": 1.55, "neighbours": "4 B at 1.55 to 1.57 Å", "spin_on_each_atom": {"HSE06": 0.021, "DD-PBE0": 0.021, "r²SCAN": 0.021, "PBEsol": 0.021}, "spin_in_its_sphere_in_HSE06": {"s": 0.002, "p": 0.011}, "isotropic_a_MHz": {"HSE06": 7.21, "DD-PBE0": 7.15, "r²SCAN": 8.39, "PBEsol": 6.8}, "core's_part_of_a_in_HSE06_MHz": -0.85, "axial_b_MHz": {"HSE06": 1.41, "DD-PBE0": 1.4, "r²SCAN": 1.46, "PBEsol": 1.34}, "principal_values_in_HSE06_MHz": [10.0, 5.82, 5.79], "axis_of_b_in_HSE06": "0.56 0.26 0.79", "quadrupole_coupling_eQVzz/h_MHz": {"HSE06": 0.39, "DD-PBE0": 0.39, "r²SCAN": 0.41, "PBEsol": 0.38}, "η_in_HSE06": 0.86}, {"nucleus": "¹¹B", "count": 2, "place_Å": "-2.40 0.56 -1.25", "from_the_nearest_atom_with_the_most_spin_Å": 2.54, "neighbours": "4 N at 1.54 to 1.57 Å", "spin_on_each_atom": {"HSE06": 0.004, "DD-PBE0": 0.005, "r²SCAN": 0.004, "PBEsol": 0.005}, "spin_in_its_sphere_in_HSE06": {"s": 0.001, "p": 0.001}, "isotropic_a_MHz": {"HSE06": 5.42, "DD-PBE0": 5.42, "r²SCAN": 5.65, "PBEsol": 5.47}, "core's_part_of_a_in_HSE06_MHz": 0.05, "axial_b_MHz": {"HSE06": 0.88, "DD-PBE0": 0.87, "r²SCAN": 0.86, "PBEsol": 0.82}, "principal_values_in_HSE06_MHz": [7.17, 4.63, 4.46], "axis_of_b_in_HSE06": "0.92 -0.37 0.13", "quadrupole_coupling_eQVzz/h_MHz": {"HSE06": -0.27, "DD-PBE0": -0.27, "r²SCAN": -0.27, "PBEsol": -0.26}, "η_in_HSE06": 0.42}], "agreement_between_methods": {"about": "Each is against HSE06. The overlap is 1 − Σ|s − s′|/Σ(|s| + |s′|) over all atoms, and is 1 where their spins are the same. The counts and the mean are over the shells above that have a principal value of 5 MHz or more in HSE06, and the mean is of the changes' sizes, in the principal value whose axis lies nearest to that of HSE06's largest. DD-PBE0 has nearly HSE06's share of exact exchange in this host, so their agreement is little test.", "DD-PBE0": {"overlap_of_the_atoms'_spins": 1.0, "shells_with_the_same_sign_of_a": "8 of 8", "same_strongest_shell": true, "mean_change_in_the_largest_principal_value_percent": 1}, "r²SCAN": {"overlap_of_the_atoms'_spins": 0.98, "shells_with_the_same_sign_of_a": "8 of 8", "same_strongest_shell": true, "mean_change_in_the_largest_principal_value_percent": 10}, "PBEsol": {"overlap_of_the_atoms'_spins": 0.95, "shells_with_the_same_sign_of_a": "8 of 8", "same_strongest_shell": true, "mean_change_in_the_largest_principal_value_percent": 12}}, "host_crystal": {"space_group": "F-43m", "primitive_cell_Å": ["1.8049 -1.8049 0.0000", "-1.8049 0.0000 -1.8049", "1.8049 1.8049 0.0000"], "supercell_matrix": [[-3, 0, 3], [-3, 0, -3], [-3, -6, -3]], "nearest_image_Å": 10.8}, "run_times": ["a rough start in PBEsol or PBEsol+U, an HSE06 relaxation, and the couplings in HSE06 and then in the three other methods, in VASP (215 atoms): 2,213 s on 16 vCPUs (AMD EPYC)."]}